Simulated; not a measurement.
{"formula": "Ta2O5", "space_group": "C2", "property": "surface energy and band edges", "of": {"face": "(1 1 -1)", "terminations": ["O, with O at 1.25 Å and O at 1.49 Å beneath it as cut", "O, with Ta at 0.49 Å beneath it as cut"]}, "method": {"name": "r²SCAN on a slab", "program": "dft"}, "notes": ["The cut breaks 13.7 Ta–O (2.05 to 2.35 Å) bonds per nm², for the two new faces together.", "The slab's two sides differ, so its energy and stress are their means, and any pair of numbers is in the order of the terminations.", "The slab is bare and stoichiometric. A learned potential (PET-OMat) chose its cut.", "The values leave out spin–orbit coupling.", "The remaining notes are on the crystal's structure and ground state.", "The gap in r²SCAN is typically 20 to 30% too narrow, by our tests."], "caution": "Some of these results are doubtful; see the notes after them.", "structure": {"cell": {"a": 6.028, "b": 5.129, "c": 5.768, "beta": 118.21}, "sites": [["Ta", "4c", 0.1906, 0, 0.7938], ["O", "2a", 0, 0.7608, 0], ["O", "4c", 0.0751, 0.3295, 0.8522], ["O", "4c", 0.1751, 0.9763, 0.4597]], "relaxed_in": "r²SCAN", "starting_structure": "a calculated one from the Materials Project", "slab": {"atoms": 42, "thickness_A": 21.6, "surface_cell": {"a": 3.96, "b": 5.7, "gamma": 104.7}}}, "values": {"mean_surface_energy_J_per_m2": null, "ionisation_energy_eV": null, "electron_affinity_eV": null}, "ground_state": {"method": "r²SCAN", "program": "dft", "energy_above_hull_meV_per_atom": 413, "magnetic_order": "none"}, "notes_on_the_results": {"notes": ["As cut, the slab has an electric field inside, from a polar cut or from charge that passes between its sides, and it wasn't relaxed. Another termination of this face needn't have one. Such a field tilts a slab's levels, and makes its energy depend on its thickness. So its figures are unreliable, and none is given as a value.", "The remaining notes are on the crystal's structure and ground state.", "The crystal lies 413 meV per atom above another structure of this formula, one built by analogy with a form of Nb₂O₅, in space group C2/c."], "on_the_method": {"known_error": "None applies, since it gives no value."}}, "run_times": {"this_property": ["The learned potential PET-OMat, first guess at the structure, which DFT may not use (7 atoms): 14 s on 4 vCPUs (AMD EPYC).", "The learned potential PET-OMat, screening and relaxations of candidate slabs, 4 runs (at most 128 atoms): from 73 s (1 face) to 7.5 min (13 faces) on 16 vCPUs (AMD EPYC), summing to 15 min.", "r²SCAN single point, 7 runs: from 15 s (28 atoms, 36 k-points, cell with vacuum) to 2.9 min (63 atoms, 70 k-points, cell with vacuum) on 16 vCPUs (AMD EPYC), summing to 7.9 min.", "r²SCAN single point, 5 runs: from 6 s (7 atoms, 180 k-points) to 21 s (21 atoms, 36 k-points, cell with vacuum) on 4 vCPUs (AMD EPYC), summing to 54 s.", "r²SCAN relaxation in a fixed cell, 2 runs (25 k-points, cell with vacuum): 14 s (21 atoms, 8 steps) and 16 s (28 atoms, 5 steps) on 16 vCPUs (AMD EPYC).", "r²SCAN single point with band energies (28 atoms, 36 k-points, bands at 34 k-points, cell with vacuum): 25 s on 16 vCPUs (AMD EPYC).", "r²SCAN single point with band energies, 2 runs (7 atoms, bands at 1 k-point): 6 s (98 k-points) and 7 s (147 k-points) on 4 vCPUs (AMD EPYC).", "HSE06 single point with band energies (7 atoms, 147 k-points, bands at 5 k-points): 19 s on 16 vCPUs (AMD EPYC).", "HSE06 single point (21 atoms, 16 k-points, cell with vacuum): 98 s on 16 vCPUs (AMD EPYC).", "Together these used 6.9 vCPU-hours.", "These runs were for 3 cuts of its faces together."]}}